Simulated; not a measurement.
{"formula": "K3B3O4(OH)4·2H2O", "space_group": "Cmc2_1", "property": "refractive index and optical absorption", "method": {"name": "r²SCAN by independent particles, moved to HSE06's gap, without excitons, local fields, phonons or spin–orbit coupling", "program": "dft", "known_error": "In our tests on 54 crystals with direct gaps over 1.2 eV, it missed the refractive index measured below the gap by 3% on average, while Abbe numbers were about a quarter too high, and absorption near the edge was often only half the measured."}, "notes": ["The onsets share the error of HSE06's gap. In our tests on 19 crystals other than halides to which it gave over 6 eV, HSE06 missed the measured gap, mostly an edge of absorption, by 0.65 eV on average, and was usually too narrow.", "The remaining notes are on the crystal's structure and ground state.", "The gap in r²SCAN is typically 20 to 30% too narrow, by our tests."], "structure": {"cell": {"a": 13.612, "b": 7.797, "c": 8.989}, "sites": [["K", "4a", 0, 0.0623, 0], ["K", "8b", 0.2116, 0.4519, 0.0077], ["H", "8b", 0.0776, 0.272, 0.5356], ["H", "8b", 0.1007, 0.2225, 0.7596], ["H", "8b", 0.1601, 0.0484, 0.77], ["H", "8b", 0.2321, 0.2184, 0.2403], ["B", "4a", 0, 0.4779, 0.7421], ["B", "8b", 0.092, 0.2522, 0.3052], ["O", "4a", 0, 0.1685, 0.2745], ["O", "4a", 0, 0.3115, 0.697], ["O", "8b", 0.0882, 0.438, 0.2657], ["O", "8b", 0.1249, 0.2319, 0.4616], ["O", "8b", 0.1592, 0.1672, 0.8077], ["O", "8b", 0.169, 0.1677, 0.2122]], "relaxed_in": "r²SCAN", "starting_structure": "a measured one from the Crystallography Open Database"}, "values": {"refractive_index_at_long_wavelengths": 1.52, "electronic_permittivity": 2.3, "refractive_index_at_589_nm": 1.53, "refractive_index_at_589_nm_by_polarisation": {"along a": 1.54, "along b": 1.53, "along c": 1.51}, "birefringence_at_long_wavelengths": 0.033, "birefringence_at_589_nm": 0.034, "abbe_number": 86, "onset_of_direct_absorption_at_1_per_μm_eV": 7.15, "onset_above_band_gap_eV": 0.64, "onset_of_direct_absorption_at_10_per_μm_eV": 8.42, "direct_absorption_at_589_nm_per_μm": 0, "efficiency_of_an_ideal_solar_cell_0.5_μm_thick_by_direct_absorption_percent": 0.0}, "ground_state": {"method": "r²SCAN", "program": "dft", "energy_above_hull_meV_per_atom": 0, "magnetic_order": "none"}, "notes_on_the_results": {"notes": ["Every transition is moved up by 1.21 eV, which makes the least direct gap 6.55 eV, as in HSE06. The band gap in HSE06 is 6.52 eV, and without phonons nothing is absorbed between the two.", "The transition across r²SCAN's least direct gap, at Γ, is weak: its Kane energy 2|p|²/m is 0.10 eV, as a mean over polarisations (0.00 along a, 0.00 along b and 0.31 along c). The first transition at that point whose mean Kane energy is 1 eV or more lies 2.85 eV higher.", "Direct absorption that is under 1 per μm, but can still matter in a thick piece, begins at the least direct gap of 6.55 eV.", "Some polarisation reaches 1 per μm at 7.11 eV, and at 7.71 eV all of them do, a spread of 0.60 eV. By axis, it is first reached at 7.11 eV along a, 7.21 eV along b and 7.71 eV along c.", "Up to 14 eV, the mean ε₂, smoothed, has a peak of 1.9 at 10.5 eV."]}, "run_times": {"this_property": ["HSE06 single point with band energies (48 atoms, 3×3×3 k-mesh, bands at 5 k-points): 84 s on 16 vCPUs (AMD EPYC).", "r²SCAN single point with independent-particle optics, 2 runs (48 atoms, 36 k-points): 18 s (1 k-point for the optics, 78 empty bands) and 3.3 min (116 empty bands) on 16 vCPUs (AMD EPYC).", "Together these used 80 vCPU-minutes."]}}